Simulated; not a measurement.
{"formula": "NaGdCr2O8", "space_group": "I-4m2", "property": "magnetic ordering temperature, exchange couplings and magnons", "method": {"name": "r²SCAN fit to collinear orders' energies, with a classical Monte Carlo", "program": "The DFT code and UppASD 6.0.2", "known_error": "Our tests had too few crystals with such spins to give its error."}, "notes": ["These values belong to the calculated collinear order, which may well not be the real one, and another order would have others.", "The couplings are from the energies of collinear orders, with the relaxed crystal held. 6 runs were made, in cells of up to 24 atoms. The k-meshes have 30 to 36 points.", "They are fitted to E = −Σ J e·e over pairs of unit vectors, so a positive J favours parallel spins. There are 3 couplings, out to 7.2 Å, which take in those of longer bonds. They have as many terms as there are energies, so nothing tests the fit.", "The model leaves out anisotropy, which can hold a collinear order against a small gain.", "The Curie–Weiss temperature is much rougher than an ordering temperature, and can have the wrong sign where couplings compete.", "A coupling's neighbours are the number of such pairs that an atom of its first site has, on average.", "With the same couplings, quantum spins S would have mean-field and Curie–Weiss temperatures (S + 1)/S times as large as these classical ones.", "The model leaves out the spins' dipolar energy, which matters where they order at a few kelvin.", "The remaining notes are on the crystal's structure and ground state.", "The gap in r²SCAN is typically 20 to 30% too narrow, by our tests.", "r²SCAN can choose the wrong magnetic order, or give one to a crystal that really has none."], "caution": "Some of these results are doubtful; see the notes after them.", "values": {"curie_temperature_K": null, "mean_field_temperature_K": null, "curie_weiss_temperature_K": -0.12, "model_keeps_the_order": false, "magnon_bandwidth_meV": null, "mean_spins_with_what_they_induce_μB": {"Gd": 7.0}, "chief_couplings": [{"pair": "Gd–Gd", "distance_Å": 5.97, "neighbours": 8, "J_meV": 0.01}, {"pair": "Gd–Gd", "distance_Å": 6.23, "neighbours": 2, "J_meV": -0.02}, {"pair": "Gd–Gd", "distance_Å": 7.2, "neighbours": 4, "J_meV": -0.02}]}, "structure": {"cell": {"a": 7.203, "c": 6.23}, "sites": [["Na", "2a", 0, 0, 0], ["Gd", "2c", 0, 0.5, 0.25], ["Cr", "2b", 0, 0, 0.5], ["Cr", "2d", 0, 0.5, 0.75], ["O", "8i", 0.1841, 0, 0.6545], ["O", "8i", 0.3226, 0, 0.0849]], "relaxed_in": "r²SCAN", "starting_structure": "a calculated one, made by putting other elements into a structure from the Materials Project or the Crystallography Open Database and relaxing it with the learned potential PET-OMat"}, "ground_state": {"method": "r²SCAN", "program": "dft", "energy_above_hull_meV_per_atom": 0, "magnetic_order": "ferromagnetic", "kind_of_order_is_decided_in_this_method": false}, "notes_on_the_results": {"notes": ["All of one atom's couplings add up to: Gd −0.03 meV.", "Cooled in UppASD, the model ends in a spiral with a period of about 7.9 Å, 0.08 meV per spin below this order. In that state the Gd–Gd pairs at 5.97 Å that are parallel in this order have a mean cosine of 0.00, and the Gd–Gd pairs at 7.20 Å that are parallel in this order have a mean cosine of −1.00.", "In a classical Monte Carlo (UppASD) the cooled state orders at 0.35 K, against 0.50 K in mean field. Since that state isn't the collinear order that was calculated, neither of its temperatures is given as a value.", "The remaining notes are on the crystal's structure and ground state.", "The magnetic order is undecided, since the lowest states are too close to rank with confidence."]}, "run_times": {"this_property": ["r²SCAN single point, 6 runs (24 atoms, spin-polarised): from 17 s (32 k-points) to 25 s (30 k-points) on 4 vCPUs, summing to 2.1 min.", "UppASD, classical Heisenberg Monte Carlo temperature scan with the model's ground state (1 spin and 7 couplings per cell, supercells of some thousands of spins): 25 s on 16 vCPUs (AMD EPYC).", "Together these used 15 vCPU-minutes."]}}